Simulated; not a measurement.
{"formula": "KNiAu3(CN)6", "space_group": "P312", "property": "effective masses", "method": {"name": "r²SCAN without spin–orbit coupling or phonons, as the bare bands' conductivity masses, averaged over each edge's carriers at 300 K", "program": "The DFT code and BoltzTraP2 26.3.1", "known_error": "We have no test on magnets, whose masses depend strongly on the functional."}, "notes": ["A carrier's mass is the harmonic mean over directions.", "The distance to the next band is the least at one k-point, among the states within 0.1 eV of the edge.", "A density-of-states mass is that of one band with both spins which would hold as many carriers.", "Spin–orbit coupling on its heavy atoms can change the masses markedly.", "Spin–orbit coupling splits a degenerate valence top, and can make the holes' density-of-states mass lighter.", "The moments are held in their order, which a real crystal may have lost at 300 K. Another order, even of nearly the same energy, can halve or double a heavy mass.", "The remaining notes are on the crystal's structure and ground state.", "With spin–orbit coupling a gap in r²SCAN is usually too narrow, so it needn't be nearer the real one than the gap without.", "r²SCAN can choose the wrong magnetic order, or give one to a crystal that really has none."], "caution": "The crystal's structure or ground state is in some doubt; see the notes after the results.", "values": {"electron_mass_mₑ": 0.38, "electron_masses_by_direction_mₑ": {"in the ab plane": 0.27, "along c": 1.6}, "electron_density_of_states_mass_mₑ": 0.34, "effective_density_of_conduction_states_at_300_K_per_cm3": 4.9e+18, "conduction_bottom_at": "Γ", "distance_to_the_next_conduction_band_of_its_spin_eV": 0.51, "distance_to_the_conduction_bottom_of_the_other_spin_eV": 0.04, "hole_mass_mₑ": 1.3, "hole_masses_by_direction_mₑ": {"in the ab plane": 0.99, "along c": 2.7}, "hole_density_of_states_mass_mₑ": 1.3, "effective_density_of_valence_states_at_300_K_per_cm3": 3.7e+19, "valence_top_at": "Γ", "distance_to_the_next_valence_band_of_its_spin_eV": 0.0, "distance_to_the_valence_top_of_the_other_spin_eV": 0.15}, "structure": {"cell": {"a": 6.815, "c": 7.671}, "sites": [["K", "1a", 0, 0, 0], ["Ni", "1c", "1/3", "2/3", 0], ["Au", "3k", 0.8289, 0.1711, 0.5], ["C", "6l", 0.3398, 0.0093, 0.2853], ["N", "6l", 0.0923, 0.4267, 0.1623]], "relaxed_in": "r²SCAN", "starting_structure": "a calculated one from the Materials Project"}, "ground_state": {"method": "r²SCAN", "program": "dft", "energy_above_hull_meV_per_atom": 228, "magnetic_order": "ferromagnetic", "kind_of_order_is_decided_in_this_method": false}, "notes_on_the_results": {"notes": ["Two bands of one spin meet at the valence top, to within 5 meV.", "The remaining notes are on the crystal's structure and ground state.", "The magnetic order is undecided, since the lowest states are too close to rank with confidence.", "The gap depends on the order: in r²SCAN and on the same k-points, another state, with opposed spins and no net moment, has a gap that is 0.09 eV wider.", "Without a U, the gap in r²SCAN of a compound with moments on an open d shell can be several times too narrow."]}, "run_times": {"this_property": ["r²SCAN single point with band energies, 7 runs (17 atoms, 150 k-points, spin-polarised): from 13 s (bands at 1 k-point) to 64 s (bands at 320 k-points) on 16 vCPUs (AMD EPYC), summing to 3.8 min.", "BoltzTraP2, band interpolation and Boltzmann transport (17 atoms, 6 bands, 253 irreducible k-points): 13 s on 4 vCPUs (AMD EPYC).", "Together these used 62 vCPU-minutes."]}}